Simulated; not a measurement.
{"formula": "Cu7GaSi2", "space_group": "I4/mmm", "property": "optical response and colour of a metal", "method": {"name": "r²SCAN", "program": "dft", "known_error": "In our tests on 21 metals, its reflectance near 633 nm missed the measured one by 4 percentage points in the median, but by 19 to 28 in copper, TiN and AuAl₂, and in an earlier test by 38 in VN."}, "notes": ["The spectrum is that of independent particles, without local fields or spin–orbit coupling. The free electrons' damping isn't calculated, but taken as 0.1 eV. The transitions between bands are smeared by 0.1 eV, and their lifetimes, which would smooth peaks and dips, are left out.", "A reflectance is a flat surface's at normal incidence, and the colour is that of its mirror reflection in daylight. They and ε are means over polarisations. The film is free-standing and has that mean ε, and the sunlight is AM1.5G. The sphere is far smaller than the wavelength, and a value for a range is a mean over photon energy. The dip is the lowest clear local minimum from 390 to 750 nm, and its place is only rough.", "r²SCAN puts the filled d bands of Cu too high, so any transitions from them begin too low, in a true metal by some tenths of an eV.", "The lowest plasmon is taken as the first energy at which ε₁ rises through zero with an ε₂ under 2, or under 5 if that zero is sharp. The strongest peak of energy loss can lie far higher."], "values": {"unscreened_plasma_energy_of_free_electrons_eV": 7.28, "least_unscreened_plasma_energy_over_polarisations_eV": 5.07, "polarisation_of_plasmon_and_onset": "across c", "lowest_plasmon_eV": 2.67, "interband_onset_eV": null, "width_of_clear_window_above_plasmon_eV": 0.0, "reflectance_percent": {"450 nm": 29, "550 nm": 83, "633 nm": 89, "650 nm": 89}, "permittivity_at_633_nm": {"ε1": -17, "ε2": 4.8}, "dip_in_reflectance": {"wavelength_nm": 430, "reflectance_percent": 26}, "interband_ε2": {"0.5 eV": 44, "0.75 eV": 66, "1 eV": 38, "1.25 eV": 26, "1.5 eV": 12, "2 eV": 3.8, "3 eV": 6.6, "5 eV": 7.1}, "plasmonic_quality_−ε1/ε2_at_633_nm": 3.4, "colour_CIELAB": {"L*": 92, "a*": -8, "b*": 45, "C*": 46}, "sunlight_absorbed_by_an_opaque_piece_percent": 22, "daylight_through_a_10_nm_film_percent": 56, "width_of_hyperbolic_range_eV": 0.0, "absorption_of_a_small_sphere_in_water_um2_per_um3": {"400 to 700 nm": 32, "700 to 1350 nm": 1.4}, "mean_interband_ε2_from_800_to_2500_nm": 38}, "structure": {"cell": {"a": 3.975, "c": 16.596}, "sites": [["Cu", "2a", 0, 0, 0], ["Cu", "4d", 0, 0.5, 0.25], ["Cu", "8g", 0, 0.5, 0.0941], ["Ga", "2b", 0, 0, 0.5], ["Si", "4e", 0, 0, 0.1694]], "relaxed_in": "r²SCAN", "starting_structure": "a calculated one from the Alexandria database"}, "ground_state": {"method": "r²SCAN", "program": "dft", "energy_above_hull_meV_per_atom": 75, "magnetic_order": "none"}, "notes_on_the_results": {"notes": ["The free electrons' plasma energy is 7.28 eV (8.2 across c and 5.1 along c). The plasmon is given for light polarised across c, where the crystal conducts best. With the transitions between bands, the lowest plasmon lies at 2.67 eV, where that polarisation's ε₁ rises through zero and ε₂, with the free electrons' part, is 3.5. With such a loss a zero counts only if its width is under a fifth of its energy, and this one's width is 0.48 eV. By axis, the lowest plasmons are: 2.67 eV across c and 2.86 eV (a zero at 0.56 eV is too damped) along c.", "Up to 8 eV, the mean ε₂ of the transitions between bands has local peaks of 66 at 0.8 eV and 12 at 3.8 eV. For light polarised across c, the ε₂ of the transitions between bands is already over 1 at 0.3 eV, the lowest energy that is looked at, so no onset is given. It is over 1 at the plasmon, so no clear window, in which it would stay under 1, opens there.", "At 633 nm, depending on the polarisation, it reflects 90% across c and 86% along c, a contrast of 4 points.", "Between 0.5 and 5 eV, a small sphere of it in water absorbs with its most prominent peak at 2.47 eV, where its cross-section for each volume is 88 μm² per μm³ and ε is −3.5 + 2.3i for the polarisation that absorbs most. The sphere's plasmon needs ε₁ near −3.5 and a small ε₂.", "From 3.70 eV to 3.96 eV, ε₁ is negative for one polarisation and positive for another, and that is the widest of several such stretches. But to count as hyperbolic it has to be larger in size than ε₂ in both, and no such range is 0.05 eV wide. Within that stretch it comes nearest at 3.82 eV, where ε is −1.1 + 12i across c and 1.1 + 12i along c."]}, "run_times": {"this_property": ["r²SCAN single point with independent-particle optics (10 atoms, 512 k-points, 122 bands, k·p interpolation between the k-points): 69 s on 4 vCPUs (AMD EPYC)."]}}